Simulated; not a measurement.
{"formula": "KLiCdO2", "space_group": "C2/m", "property": "refractive index and optical absorption", "method": {"name": "r²SCAN by independent particles, moved to HSE06's gap, without excitons, local fields, phonons or spin–orbit coupling", "program": "dft", "known_error": "In our tests on 54 crystals with direct gaps over 1.2 eV, it missed the refractive index measured below the gap by 3% on average, while Abbe numbers were about a quarter too high, and absorption near the edge was often only half the measured."}, "notes": ["The onsets share the error of HSE06's gap. In our tests on 31 oxides and halides of Zn, Cd, Ga, In, Ge, Sn or Sb, HSE06's gap was nearly always narrower than the measured one, by 0.55 eV on average.", "The remaining notes are on the crystal's structure and ground state.", "The gap of an oxide of Zn, Cd, In or tetravalent Sn in r²SCAN is often half the real one."], "caution": "The crystal's structure or ground state is in some doubt; see the notes after the results.", "values": {"refractive_index_at_long_wavelengths": 1.85, "electronic_permittivity": 3.44, "refractive_index_at_589_nm": 1.93, "refractive_index_at_589_nm_by_polarisation": {"at 58° from c": 1.86, "along b": 1.93, "at 26° from a": 2.0}, "birefringence_at_long_wavelengths": 0.113, "birefringence_at_589_nm": 0.149, "abbe_number": 12, "onset_of_direct_absorption_at_1_per_μm_eV": 2.84, "onset_above_band_gap_eV": 0.04, "onset_of_direct_absorption_at_10_per_μm_eV": 3.53, "direct_absorption_at_589_nm_per_μm": 0, "efficiency_of_an_ideal_solar_cell_0.5_μm_thick_by_direct_absorption_percent": 6.3}, "structure": {"cell": {"a": 11.584, "b": 3.469, "c": 8.605, "beta": 122.26}, "sites": [["K", "4i", 0.1502, 0, 0.1401], ["Li", "4i", 0.3391, 0, 0.5565], ["Cd", "4i", 0.0585, 0, 0.6978], ["O", "4i", 0.1711, 0, 0.5615], ["O", "4i", 0.4731, 0, 0.1788]], "relaxed_in": "r²SCAN", "starting_structure": "a calculated one, made by putting other elements into a structure from the Materials Project or the Crystallography Open Database and relaxing it with the learned potential PET-OMat"}, "ground_state": {"method": "r²SCAN", "program": "dft", "energy_above_hull_meV_per_atom": 7, "magnetic_order": "none"}, "notes_on_the_results": {"notes": ["Every transition is moved up by 0.93 eV, which makes the least direct gap 2.80 eV, as in HSE06. That is also its band gap.", "The transition across r²SCAN's least direct gap, at Γ, is allowed: its Kane energy 2|p|²/m is 1.06 eV, as a mean over polarisations.", "Some polarisation reaches 1 per μm at 2.80 eV, and at 3.14 eV all of them do, a spread of 0.34 eV. The first polarisation lies along b and the last at 53° from a, 90° apart.", "Up to 10 eV, the mean ε₂, smoothed by 0.1 eV, has a peak of 3.0 at 8.5 eV.", "Sunlight (AM1.5G) offers 3.1 mA/cm² above the band gap of 2.80 eV, of which a film 500 nm thick on a mirror, with no reflection at its front, absorbs 2.7. With only the radiative loss of a perfect absorber with that gap, a film's efficiency would be 6.3%.", "The remaining notes are on the crystal's structure and ground state.", "The crystal lies 7 meV per atom above another structure of this formula, one from Alexandria in space group C2/m too but with its atoms arranged differently."]}, "run_times": {"this_property": ["HSE06 single point with band energies (10 atoms, 81 k-points, bands at 5 k-points): 12 s on 16 vCPUs (Intel Xeon 6975P-C).", "r²SCAN single point with independent-particle optics (10 atoms, 108 k-points, 76 bands, k·p interpolation between the k-points): 40 s on 4 vCPUs (Intel Xeon).", "r²SCAN single point with independent-particle optics (10 atoms, 108 k-points, 1 k-point for the optics, 16 empty bands): 14 s on 4 vCPUs (Intel Xeon).", "Together these used 6.8 vCPU-minutes."]}}